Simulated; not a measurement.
{"formula": "CoCO3", "space_group": "Cmcm", "property": "altermagnetism and spin splitting", "method": {"name": "r²SCAN+U (U = 2.3 eV on Co)", "program": "dft", "known_error": "Its classing of a given order agreed with a second analysis for all 137 antiferromagnets in our tests, and r²SCAN overstated the largest splitting by 40% in the one metal that we set against photoemission (Yang et al., arXiv:2405.12575)."}, "notes": ["The remaining notes are on the crystal's structure and ground state.", "In our tests on oxides, the gap in r²SCAN with a U missed measured ones by 0.5 eV on average, and was about as often too wide as too narrow.", "r²SCAN+U can choose the wrong magnetic order, or give one to a crystal that really has none."], "structure": {"cell": {"a": 3.233, "b": 8.158, "c": 7.419}, "sites": [["Co", "4a", 0, 0, 0], ["C", "4c", 0, 0.2849, 0.25], ["O", "4c", 0, 0.1285, 0.25], ["O", "8f", 0, 0.3631, 0.099]], "relaxed_in": "r²SCAN+U (U = 2.3 eV on Co)", "starting_structure": "a calculated one from the Alexandria database"}, "values": {"is_altermagnet": true, "largest_spin_moment_within_a_sphere_μB": 2.64, "wave_type": "d", "mean_splitting_in_the_top_1_eV_of_filled_states_eV": 0.045, "mean_splitting_in_the_bottom_1_eV_of_empty_states_eV": 0.012, "largest_splitting_in_those_filled_states_eV": 0.395, "is_clearly_below_other_sorts_of_order": true, "best_other_order_less_best_altermagnet_meV_per_magnetic_atom": 3.3}, "ground_state": {"method": "r²SCAN+U", "program": "dft", "energy_above_hull_meV_per_atom": 41, "magnetic_order": "antiferromagnetic"}, "notes_on_the_results": {"notes": ["In the calculated order, spins are parallel out to 3.23 Å, and opposed in all of the Co–Co pairs at 3.71 Å and in none at 4.39 Å. The real crystal's pattern can be another.", "It is an altermagnet, of d-wave type. No translation or inversion takes one spin's atoms to the other's, but a twofold rotation does. So the two spins' bands are split, with a sign that changes across two surfaces through Γ. Of the orders that were searched, the best that isn't an altermagnet lies 3.3 meV per Co higher. That compares the best order of each sort on the structure and k-points of the search's rougher runs, and so leaves out what each gains by relaxing. An order that alternates from cell to cell is no altermagnet. For each of the 5 distinct ways to double the cell, the one that is most like this order was also run, with no atom moved from this order's own relaxed structure. The lowest of those, which alternates across the (010) planes, lies 3.3 meV per Co higher. The energy that is given for the best other order counts the lowest of the doubled cells too.", "The splittings leave out spin–orbit coupling, and are between each band and the same band of the other spin at its k-point. A mean splitting is over a mesh of 1,009 k-points that is skewed to keep off the planes where symmetry allows no splitting. The largest splitting found in the top 1 eV of the filled states is 0.40 eV, between −0.96 and −0.56 eV from the valence top, at a point near k = (0, 0.4, 0.25). Bands are paired in order of energy, which understates a splitting where they cross. Here k is in the reciprocal axes of the conventional cell.", "The remaining notes are on the crystal's structure and ground state.", "The crystal lies 41 meV per atom above another structure of this formula, a measured one (COD 9007713) in space group R-3c."]}, "run_times": {"this_property": ["r²SCAN+U single point with band energies (10 atoms, 432 k-points, bands at 504 k-points, spin-polarised): 35 s on 16 vCPUs (AMD EPYC).", "r²SCAN+U single point, 4 runs (spin-polarised): from 12 s (10 atoms, 192 k-points) to 32 s (20 atoms, 96 k-points) on 4 vCPUs (AMD EPYC), summing to 99 s.", "r²SCAN+U single point, 2 runs (20 atoms, 96 k-points, spin-polarised): 11 to 12 s each on 16 vCPUs (AMD EPYC).", "Together these used 22 vCPU-minutes."]}}